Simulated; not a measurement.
{"formula": "HfCo4Ni", "space_group": "F-43m", "property": "plasma frequency and Fermi velocity", "method": {"name": "r²SCAN", "program": "The DFT code and BoltzTraP2 26.3.1", "known_error": "In our tests on 28 metals, its plasma frequencies missed the measured ones by 13% in the median and were mostly too high, most of all in the magnets Fe and FeSn, at 1.7 and 2.6 times the measured."}, "notes": ["BoltzTraP2 interpolated the bands from 104 irreducible k-points. The sums over the Fermi surface are at 300 K, without spin–orbit coupling. The plasma frequency is Drude's, unscreened. All electrons are taken to have one mean free path λ, which isn't calculated. Correlations that make electrons heavier are left out.", "These are the figures of the magnetic order that is given, and can change much with that order.", "The remaining notes are on the crystal's structure and ground state.", "r²SCAN puts the magnetic metals Cr, Fe and Co too low in energy beside many of their compounds, so one that has been made can seem unstable, most of all where that element is among its competing phases.", "r²SCAN can give a metal moments that are too large, or that the real one lacks, and can choose the wrong order."], "values": {"plasma_frequency_eV": 3.74, "rms_fermi_velocity_1e5_m_per_s": 2.37, "resistivity_times_mean_free_path_1e-16_ohm_m2": 12.3, "spin_polarisation_of_current_percent": 64}, "structure": {"cell": {"a": 6.674}, "sites": [["Hf", "4a", 0, 0, 0], ["Co", "16e", 0.6244, 0.6244, 0.6244], ["Ni", "4c", 0.25, 0.25, 0.25]], "relaxed_in": "r²SCAN", "starting_structure": "a calculated one from the Alexandria database"}, "ground_state": {"method": "r²SCAN", "program": "dft", "energy_above_hull_meV_per_atom": 97, "magnetic_order": "ferromagnetic"}, "notes_on_the_results": {"notes": ["The mean plasma frequency is 3.39 eV for the majority spin and 1.58 eV for the minority spin, which add in squares. In these sums the two spins have 0.20 and 0.98 states per eV and atom, with root-mean-square velocities of 5.24 and 1.10 × 10⁵ m/s. With one relaxation time, the current's spin polarisation is 64%, in favour of the majority spin."]}, "run_times": {"this_property": ["r²SCAN single point with band energies, 2 runs (6 atoms, 11×11×11 k-mesh, spin-polarised): 46 s (bands at 45 k-points) and 60 s (bands at 104 k-points) on 4 vCPUs (Intel Xeon).", "r²SCAN single point with band energies (6 atoms, 11×11×11 k-mesh, bands at 320 k-points, spin-polarised): 21 s on 16 vCPUs (AMD EPYC).", "BoltzTraP2, band interpolation and Boltzmann transport, 2 runs (6 atoms, 13 bands): 19 s (45 irreducible k-points) and 21 s (104 irreducible k-points) on 4 vCPUs (AMD EPYC).", "Together these used 15 vCPU-minutes."]}}